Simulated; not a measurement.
{"formula": "TlCrI4", "space_group": "C2/c", "property": "magnetic ground state among collinear orders", "method": {"name": "r²SCAN+U+rVV10 (U = 1 eV on Cr)", "program": "dft", "known_error": "On oxides and halides with a U in our tests, it told rightly whether a magnet has a net moment or is an antiferromagnet in 158 of 184, missed measured ordered moments by 0.3 μB on average, and gave an order to 10 of 11 that really have none. Its competing phases and elements may have used any of our builds. Put on one zero, their energies agreed within 0.13 meV per atom in nine of ten, but about one magnetic run in fifty ended in another state."}, "notes": ["The moments are spins alone, and a site's is that within a sphere whose radius is about 0.4 of its atom's shortest bond.", "A label such as I1 counts that element's sites, in the structure's order.", "The values with spin–orbit coupling rest on a further run, with no atom moved and the spins started along c. All the others leave it out.", "In our tests on five chlorides and bromides, the gap in r²SCAN with a U was up to 1.5 eV too narrow."], "caution": "Some of these results are doubtful; see the notes after them.", "values": {"magnetic_order": "antiferromagnetic", "kind_of_order_is_decided_in_this_method": true, "net_moment_μB_per_formula_unit": 0.0, "site_moments_μB": {"Cr": [3.18, -3.18], "I1": [0.1, -0.1], "I2": [0.05, -0.05]}, "with_spin_orbit": {"sizes_of_spin_moments_μB": {"Cr": 3.2}}, "without_it_on_the_same_k_points": {"sizes_of_spin_moments_μB": {"Cr": 3.18}}, "list_of_orders": [{"order": "the ground state's order (spins opposed in none of the Cr–Cr pairs at 4.06 Å and all at 7.68 Å)", "energy_meV_per_magnetic_atom": -2.9}, {"order": "spins opposed in none of the Cr–Cr pairs at 4.06 Å and half at 7.68 Å", "energy_meV_per_magnetic_atom": -1.4}, {"order": "parallel spins", "energy_meV_per_magnetic_atom": 0}, {"order": "spins opposed in 1/4 of the Cr–Cr pairs at 4.06 Å and 3/4 at 7.68 Å", "energy_meV_per_magnetic_atom": 3.0}, {"order": "spins opposed in all of the Cr–Cr pairs at 4.06 Å and none at 7.68 Å", "energy_meV_per_magnetic_atom": 16.0}]}, "structure": {"cell": {"a": 10.757, "b": 14.956, "c": 7.068, "beta": 109.41}, "sites": [["Tl", "4e", 0, 0.2261, 0.25], ["Cr", "4e", 0, 0.5665, 0.25], ["I", "8f", 0.1503, 0.436, 0.1527], ["I", "8f", 0.1673, 0.3051, 0.7062]], "relaxed_in": "r²SCAN+U+rVV10 (U = 1 eV on Cr)", "starting_structure": "a calculated one from the Alexandria database"}, "ground_state": {"method": "r²SCAN+U+rVV10", "program": "dft", "energy_above_hull_meV_per_atom": 87}, "notes_on_the_results": {"notes": ["By their coarse meshes of k-points, the list's energies can be several meV off.", "Spins are parallel out to 7.07 Å, and opposed in all of the Cr–Cr pairs at 7.68 Å and in all at 9.18 Å. The spins form alternating (100) layers, 5.1 Å apart.", "This is the lowest state found from ten collinear starts. The list's distances and energies, per Cr, are from rougher runs with fewer k-points, on the structure relaxed from parallel spins. With the full k-points, and relaxed only where that promised a gain, this state lies 2.8 meV per Cr below parallel spins. Relaxing this order promised next to no gain, so its structure is the one to which the parallel start relaxed. The list leaves out further states, from +8.9 up."]}}